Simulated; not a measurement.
{"formula": "ThTi2O6", "space_group": "C2/c", "property": "lattice thermal conductivity", "of": {"temperature_K": 300}, "method": {"name": "the phonons' Boltzmann equation with three-phonon, four-phonon and isotope scattering, and wave-like tunnelling between branches, on forces from r²SCAN", "program": "The DFT code, phono3py 4.13 and FourPhonon 1.3, with our own scripts for the force constants", "known_error": "In our test of r²SCAN near 300 K on 44 crystals that are bonded in three dimensions, it lay typically 13% above single crystals' measured values and 50% above polycrystals', and one in ten was off by a factor of 2."}, "notes": ["The conductivity is a mean over directions, for the perfect lattice as it is at 0 K, whether or not that survives to this temperature.", "The force constants were fitted to the forces in 78 randomly displaced supercells, with Born charges found by perturbation theory with r²SCAN.", "The strongest bonds set the cubic forces' share, which says little of a loosely held atom.", "The carriers' medians are weighted by the heat that each mode carries, and that of the free path needn't be the product of the other two. These medians follow whichever modes still carry the heat, so more scattering can raise them.", "Branches are counted from the lowest at each wavevector.", "The phonons' mesh has 450 wavevectors, and a listed mode's share of the heat is that of all its equivalent wavevectors together. The modes nearest Γ also stand for the longer waves that the mesh misses, so their shares, and those of the lowest frequencies, depend on the mesh.", "Tunnelling between branches is in the conductivity, and is left out of the shares of the heat and of the medians.", "Wavevectors q are in the reciprocal axes of the conventional cell.", "The vibrations are calculated without spin–orbit coupling, which can shift them with such heavy atoms.", "The remaining notes are on the crystal's structure and ground state.", "In a wide-gap oxide of Ti, V, Nb, Ta, Mo or W, the gap in r²SCAN is typically 0 to 15% below the measured edge of absorption, by our tests."], "values": {"conductivity_W_per_m_K": 4.2, "conductivity_by_axis_W_per_m_K": {"a": 3.7, "b": 4.0, "c": 5.5}, "principal_conductivities_W_per_m_K": [3.2, 4.0, 5.6], "isotopically_pure_conductivity_W_per_m_K": 4.2, "conductivity_in_100_nm_grains_W_per_m_K": 3.1, "conductivity_by_axis_within_one_100_nm_grain_W_per_m_K": {"a": 2.6, "b": 3.0, "c": 4.0}, "frequency_below_which_heat_is_carried_in_100_nm_grains_cm-1": {"50%": 69, "90%": 293}, "percent_of_heat_by_the_lowest_three_branches_in_100_nm_grains": 61, "lattice_thermal_diffusivity_mm2_per_s": 1.6, "isochoric_heat_capacity_MJ_per_m3_K": 2.59, "heat_carriers": {"median_free_path_nm": 38, "median_speed_km_per_s": 2.8, "median_lifetime_ps": 12, "percent_of_heat_capacity_that_carries_half_the_heat": 0.56}, "frequency_below_which_heat_is_carried_cm-1": {"50%": 57, "90%": 231}, "percent_of_heat_by_frequency_cm-1": {"0 to 50": 39, "50 to 100": 37, "100 to 150": 5, "150 to 200": 5, "200 to 250": 4, "250 to 300": 2, "300 to 350": 2, "over 350": 5}, "percent_of_heat_by_branch": {"1": 24, "2": 30, "3": 19, "4": 2, "5": 1, "6": 3, "7 to 54": 21}, "modes_that_carry_the_most_heat": [{"branch": 3, "at": "q = (1/5, 0, 0)", "equivalent_wavevectors": 2, "frequency_cm-1": 39, "speed_km_per_s": 5.5, "lifetime_ps": 31, "percent_of_heat": 3.4}, {"branch": 3, "at": "q = (0, 0, 1/9)", "equivalent_wavevectors": 2, "frequency_cm-1": 52, "speed_km_per_s": 6.4, "lifetime_ps": 19, "percent_of_heat": 3.2}, {"branch": 3, "at": "q = (1/5, 0, −1/9)", "equivalent_wavevectors": 2, "frequency_cm-1": 57, "speed_km_per_s": 6.5, "lifetime_ps": 16, "percent_of_heat": 2.8}, {"branch": 1, "at": "q = (1/5, 1/5, 0)", "equivalent_wavevectors": 4, "frequency_cm-1": 32, "speed_km_per_s": 3.0, "lifetime_ps": 42, "percent_of_heat": 2.7}, {"branch": 3, "at": "q = (0, 1/5, 0)", "equivalent_wavevectors": 2, "frequency_cm-1": 49, "speed_km_per_s": 5.7, "lifetime_ps": 16, "percent_of_heat": 2.5}, {"branch": 2, "at": "q = (0, 1/5, 0)", "equivalent_wavevectors": 2, "frequency_cm-1": 29, "speed_km_per_s": 3.6, "lifetime_ps": 40, "percent_of_heat": 2.4}, {"branch": 2, "at": "q = (1/5, 1/5, 0)", "equivalent_wavevectors": 4, "frequency_cm-1": 36, "speed_km_per_s": 3.6, "lifetime_ps": 24, "percent_of_heat": 2.3}, {"branch": 2, "at": "q = (1/5, 0, −1/9)", "equivalent_wavevectors": 2, "frequency_cm-1": 27, "speed_km_per_s": 3.3, "lifetime_ps": 46, "percent_of_heat": 2.1}], "heat_capacity_weighted_anharmonic_linewidth_percent_of_frequency": 3.0, "cubic_forces_at_classical_thermal_displacements_percent_of_harmonic": 14, "four_phonon_percent_of_heat_carrying_phonons_scattering": 6, "tunnelling_percent_of_conductivity": 14}, "structure": {"cell": {"a": 10.824, "b": 8.594, "c": 5.199, "beta": 115.1}, "sites": [["Th", "4e", 0, 0.1904, 0.25], ["Ti", "8f", 0.2308, 0.4182, 0.9409], ["O", "8f", 0.1369, 0.0413, 0.6524], ["O", "8f", 0.1406, 0.2577, 0.0317], ["O", "8f", 0.1395, 0.411, 0.5326]], "relaxed_in": "r²SCAN", "starting_structure": "a measured one from the Crystallography Open Database"}, "ground_state": {"method": "r²SCAN", "program": "dft", "energy_above_hull_meV_per_atom": 2, "magnetic_order": "none"}, "notes_on_the_results": {"notes": ["The direction of the lowest principal value lies 4° from the normal to b and c.", "The conductivity would be 6% higher without four-phonon scattering, and unchanged in the relaxation-time approximation.", "Our own correction for the longest sound waves, which phono3py's mesh samples poorly, gives 14% of the conductivity.", "The grains' walls are taken to scatter every phonon. The conductivity in grains includes 0.60 W/(m K) of tunnelling, which was calculated again with the walls' scattering added to the modes' widths. The values by axis within one grain include tunnelling.", "Tunnelling isn't calculated again for the mean values without four-phonon scattering and with one isotope of each element, but is held at 0.60 W/(m K).", "By the fitted force constants, the lowest optical mode at Γ is 76 cm⁻¹, moving the atoms mostly along b, with 87% of its kinetic energy on Th and 10% on Ti; and the lowest mode of the waves that double the cell, at q = (1/2, 1/2, 0), is 59 cm⁻¹, with 78% of its kinetic energy on Th and 13% on Ti. A mode can be low because its atoms are heavy, so these shares needn't show which atom is held most loosely.", "A separate calculation of its harmonic spectrum, by frozen waves, found no imaginary mode at its own wavevectors."]}, "run_times": {"this_property": ["Drawing of randomly displaced supercells: 3 s on 4 vCPUs (AMD EPYC).", "r²SCAN single point, 62 runs: from 9 s (54 atoms, 2×2×2 k-mesh) to 42 s (90 atoms, 2×2×2 k-mesh) on 16 vCPUs, summing to 17 min.", "r²SCAN single point, 20 runs: from 20 s (54 atoms, 6 k-points) to 35 s (72 atoms, 4 k-points) on 4 vCPUs (AMD EPYC), summing to 9.4 min.", "r²SCAN DFPT permittivity and Born charges with their ground state (18 atoms, 45 k-points, further k-points of its own for the field's response): 14 s on 16 vCPUs (AMD EPYC).", "phono3py and FourPhonon, phonon Boltzmann transport with three-phonon scattering and randomly sampled four-phonon processes, after a fit of force constants to given forces (18 atoms, 450 three-phonon q-points): 4.6 min on 16 vCPUs (AMD EPYC).", "Together these used 6.5 vCPU-hours."]}}